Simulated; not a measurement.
{"series": "infrared bands: on α-cristobalite SiO₂(101) with 4.9 single silanols per nm²: first HfBr₄ binds at O–H and loses Br as HBr; and in this step HY replaces the grafted group's Br with Y, releasing HBr", "what_changes": "the molecule HY", "about": "These values are gathered from the members' own records, and the series may have further members that aren't given here. A pair of members is compared in the methods that have both. The methods disagree on it if two put it in opposite orders, each by more than any stated margin, and it's otherwise too close to tell if one is within that margin. Signs are counted likewise. A percentage is null where the mean size is within the margin. Agreement between methods doesn't show that they're right.", "quantities": [{"quantity": "the harmonic wavenumber of the mean O–H stretch of OH on A, after the step, in cm⁻¹", "methods_and_checks": ["Plane-wave PAW DFT on slabs in VASP 6.6.1, with each method's force constants at its own minimum, for the atoms around the named group alone. In the quantity's name, M stands for an added group's central atom, A for one of the face's own atoms other than C, N, O or a chalcogen, and Hal for a halogen. A mean is over r²SCAN+rVV10's modes of that motion, by our code's assignment, whatever their phase or intensity, so neither it nor a highest mode need be where a member's band peaks. The other methods' modes are matched to those. Anharmonicity, which these values lack, lowers a stretch of H by about 4%, or more if it's hydrogen-bonded. Against 27 measured bands of groups on oxides and nitrides, mostly as powders or films, r²SCAN+rVV10's wavenumbers (with anharmonicity for stretches of H, and otherwise harmonic) are a median 1.5% off, or 27 cm⁻¹, with 11 too high. 25 are within 6%, and the worst is 9% off. Of 24 differences of 20 cm⁻¹ or more between like bands, 19 have the right sign, and their median error is 60%. 2 more measured bands couldn't be matched with a calculated one. 1 hadn't finished, and couldn't turn the verdict. That missed our marks, which were a median of 2.5%, nine in ten within 6%, four signs in five, and differences to 50%."], "members": [{"member": "H₂O", "note": "Here it's the mean O–H stretch of OH on Si.", "r²SCAN+rVV10": 3794.0, "rev-vdW-DF2": 3653.0, "PBEsol": 3609.0}, {"member": "NH₃", "note": "Here it's the mean O–H stretch of OH on Si.", "r²SCAN+rVV10": 3828.0, "rev-vdW-DF2": 3698.0, "PBEsol": 3639.0, "HSE06-D3(BJ)": 3883.0}], "agreement": {"margin": 10.0, "all methods": {"on_each_member's_sign": {"agree": 2, "disagree": 0}, "on_each_pair's_order": {"agree": 1, "disagree": 0}}, "rev-vdW-DF2 against r²SCAN+rVV10": {"on_each_member's_sign": {"agree": 2, "disagree": 0}, "on_each_pair's_order": {"agree": 1, "disagree": 0}, "mean_difference": -136.0, "mean_absolute_difference_as_percent_of_the_mean_size": 3.6, "mean_absolute_difference_in_changes_between_members_as_percent_of_their_mean_size": 32.4}, "PBEsol against r²SCAN+rVV10": {"on_each_member's_sign": {"agree": 2, "disagree": 0}, "on_each_pair's_order": {"agree": 1, "disagree": 0}, "mean_difference": -187.0, "mean_absolute_difference_as_percent_of_the_mean_size": 4.9, "mean_absolute_difference_in_changes_between_members_as_percent_of_their_mean_size": 11.8}}}, {"quantity": "the harmonic wavenumber of the mean O–H stretch of weakly hydrogen-bonded OH on A and M, after the step, in cm⁻¹", "methods_and_checks": ["Plane-wave PAW DFT on slabs in VASP 6.6.1, with each method's force constants at its own minimum, for the atoms around the named group alone. In the quantity's name, M stands for an added group's central atom, A for one of the face's own atoms other than C, N, O or a chalcogen, and Hal for a halogen. A mean is over r²SCAN+rVV10's modes of that motion, by our code's assignment, whatever their phase or intensity, so neither it nor a highest mode need be where a member's band peaks. The other methods' modes are matched to those. Anharmonicity, which these values lack, lowers a stretch of H by about 4%, or more if it's hydrogen-bonded. Against 27 measured bands of groups on oxides and nitrides, mostly as powders or films, r²SCAN+rVV10's wavenumbers (with anharmonicity for stretches of H, and otherwise harmonic) are a median 1.5% off, or 27 cm⁻¹, with 11 too high. 25 are within 6%, and the worst is 9% off. Of 24 differences of 20 cm⁻¹ or more between like bands, 19 have the right sign, and their median error is 60%. 2 more measured bands couldn't be matched with a calculated one. 1 hadn't finished, and couldn't turn the verdict. That missed our marks, which were a median of 2.5%, nine in ten within 6%, four signs in five, and differences to 50%."], "members": [{"member": "H₂S", "note": "Here it's the mean O–H stretch of weakly hydrogen-bonded OH on Hf and Si.", "r²SCAN+rVV10": 3592.0, "rev-vdW-DF2": 3452.0, "PBEsol": 3361.0, "HSE06-D3(BJ)": 3694.0}, {"member": "NH₃", "note": "Here it's the mean O–H stretch of weakly hydrogen-bonded OH on Hf and Si.", "r²SCAN+rVV10": 3659.0, "rev-vdW-DF2": 3539.0, "PBEsol": 3494.0, "HSE06-D3(BJ)": 3735.0}], "agreement": {"margin": 10.0, "all methods": {"on_each_member's_sign": {"agree": 2, "disagree": 0}, "on_each_pair's_order": {"agree": 1, "disagree": 0}}, "rev-vdW-DF2 against r²SCAN+rVV10": {"on_each_member's_sign": {"agree": 2, "disagree": 0}, "on_each_pair's_order": {"agree": 1, "disagree": 0}, "mean_difference": -130.0, "mean_absolute_difference_as_percent_of_the_mean_size": 3.6, "mean_absolute_difference_in_changes_between_members_as_percent_of_their_mean_size": 29.9}, "PBEsol against r²SCAN+rVV10": {"on_each_member's_sign": {"agree": 2, "disagree": 0}, "on_each_pair's_order": {"agree": 1, "disagree": 0}, "mean_difference": -198.0, "mean_absolute_difference_as_percent_of_the_mean_size": 5.5, "mean_absolute_difference_in_changes_between_members_as_percent_of_their_mean_size": 98.5}, "HSE06-D3(BJ) against r²SCAN+rVV10": {"on_each_member's_sign": {"agree": 2, "disagree": 0}, "on_each_pair's_order": {"agree": 1, "disagree": 0}, "mean_difference": 89.0, "mean_absolute_difference_as_percent_of_the_mean_size": 2.5, "mean_absolute_difference_in_changes_between_members_as_percent_of_their_mean_size": 38.8}}}, {"quantity": "the harmonic wavenumber of the mean O–H stretch of hydrogen-bonded OH on A, after the step, in cm⁻¹", "methods_and_checks": ["Plane-wave PAW DFT on slabs in VASP 6.6.1, with each method's force constants at its own minimum, for the atoms around the named group alone. In the quantity's name, M stands for an added group's central atom, A for one of the face's own atoms other than C, N, O or a chalcogen, and Hal for a halogen. A mean is over r²SCAN+rVV10's modes of that motion, by our code's assignment, whatever their phase or intensity, so neither it nor a highest mode need be where a member's band peaks. The other methods' modes are matched to those. Anharmonicity, which these values lack, lowers a stretch of H by about 4%, or more if it's hydrogen-bonded. Against 27 measured bands of groups on oxides and nitrides, mostly as powders or films, r²SCAN+rVV10's wavenumbers (with anharmonicity for stretches of H, and otherwise harmonic) are a median 1.5% off, or 27 cm⁻¹, with 11 too high. 25 are within 6%, and the worst is 9% off. Of 24 differences of 20 cm⁻¹ or more between like bands, 19 have the right sign, and their median error is 60%. 2 more measured bands couldn't be matched with a calculated one. 1 hadn't finished, and couldn't turn the verdict. That missed our marks, which were a median of 2.5%, nine in ten within 6%, four signs in five, and differences to 50%."], "members": [{"member": "H₂S", "note": "Here it's the mean O–H stretch of hydrogen-bonded OH on Si.", "r²SCAN+rVV10": 3406.0, "rev-vdW-DF2": 3263.0, "PBEsol": 3182.0, "HSE06-D3(BJ)": 3500.0}, {"member": "NH₃", "note": "Here it's the mean O–H stretch of hydrogen-bonded OH on Si.", "r²SCAN+rVV10": 3120.0, "rev-vdW-DF2": 2980.0, "PBEsol": 2748.0, "HSE06-D3(BJ)": 3269.0}], "agreement": {"margin": 10.0, "all methods": {"on_each_member's_sign": {"agree": 2, "disagree": 0}, "on_each_pair's_order": {"agree": 1, "disagree": 0}}, "rev-vdW-DF2 against r²SCAN+rVV10": {"on_each_member's_sign": {"agree": 2, "disagree": 0}, "on_each_pair's_order": {"agree": 1, "disagree": 0}, "mean_difference": -142.0, "mean_absolute_difference_as_percent_of_the_mean_size": 4.3, "mean_absolute_difference_in_changes_between_members_as_percent_of_their_mean_size": 1.0}, "PBEsol against r²SCAN+rVV10": {"on_each_member's_sign": {"agree": 2, "disagree": 0}, "on_each_pair's_order": {"agree": 1, "disagree": 0}, "mean_difference": -298.0, "mean_absolute_difference_as_percent_of_the_mean_size": 9.1, "mean_absolute_difference_in_changes_between_members_as_percent_of_their_mean_size": 51.7}, "HSE06-D3(BJ) against r²SCAN+rVV10": {"on_each_member's_sign": {"agree": 2, "disagree": 0}, "on_each_pair's_order": {"agree": 1, "disagree": 0}, "mean_difference": 122.0, "mean_absolute_difference_as_percent_of_the_mean_size": 3.7, "mean_absolute_difference_in_changes_between_members_as_percent_of_their_mean_size": 19.2}}}]}